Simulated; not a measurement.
{"subject": "A step of wet etching: the Ge–O bond of GeH₃–OH, attacked in water by HCl, with 3 further water molecules", "context": "The molecule can be a dissolved product of etching. The etchant is met in hydrochloric acid and the SC-2 clean. Clusters and etchants are crossed systematically, so this needn't be a workable etch, and one step's rate isn't a film's etch rate.", "cluster_smiles": "[GeH3:1][OH:2]", "etchant_smiles": "[ClH:3]", "numbered_atoms": "1 is the centre, 2 leaves it, and 3 or an atom like it attacks. Protons on N, O, S and halogens are free to move, so the names are of the starting forms.", "total_charge": 0, "method": {"search": "A learned potential (OrbMol-v2), with a correction for the solvent that we fitted to DFT, searched at random for the complexes, intermediates and saddles, with protons passing directly or by way of the other molecules. It kept only paths on which the named etchant breaks the named bond, though a water may bind the centre too, and which leave the cluster's other bonds whole. So an attack by another of the molecules, on another bond or on a capping group may be faster. Most of that search ran on a quicker network that we taught to copy the potential, which then refined the lowest. All structures are closed shells, so no path by way of radicals, or of the solid's own electrons and holes, was searched.", "structures_and_vibrations": "B3LYP-D4 in PySCF, in a C-PCM continuum of water with SMD's radii (but at least 2 Å for metals), then converged the lowest candidates, followed each saddle downhill to both its ends by relaxations in short steps, and gave the vibrations, by differences of its forces. Its basis is def2-SVP on H to F, and def2-TZVP on heavier atoms without the main groups' f functions, with diffuse functions on N, chalcogens and halogens. Every structure, vibration and energy here is from DFT or beyond. ", "energies": "Final energies are single points by PySCF, in the def2-TZVPD basis with density fitting, in SMD's continuum of water at 25 °C, with SMD18's radii for Br and I and at least 2 Å for each metal. Elements past Kr have def2's scalar-relativistic core potentials, and there is no other relativity, no spin–orbit coupling and no counterpoise correction. The second continuum is C-PCM, with 1.2 times the van der Waals radii (1.32 Å for H, and at least 2.4 Å for metals) and no surface tensions. The values in a vacuum are on the same structures. There most ions with two or more negative charges don't bind their last electrons, which only the basis holds in. CCSD(T) is a composite estimate of its basis limit in a vacuum, with ωB97M-V's solvation energy added: Hartree–Fock in quadruple zeta, MP2's correlation extrapolated from triple and quadruple zeta (both by PySCF), and Psi4's DLPNO-CCSD(T) less its local MP2 in triple zeta, with its normal cut-offs, but for a tight one on pairs and looser ones on triples. The bases are jun-cc-pV(n+d)Z for H, B to F and Al to Cl, cc-pwCVnZ for the d block, and aug-cc-pwCVnZ less its highest diffuse shell for the heavier p block, with core potentials from Cu on. The d block's outer cores and the heavier p block's d shells are correlated, and other cores are frozen. On 14 small reactions of ours, the local approximation was 0.014 eV (0.6% of their mean size) from canonical CCSD(T) on average, and at most 0.04 eV (3%), and bound every complex a little too weakly.", "charges_and_bond_orders": "Charges, Wiberg's bond orders (both in intrinsic atomic orbitals) and frontier levels are ωB97M-V's in SMD. Atoms are numbered by their lines in that point's own structure, and angles are in degrees.", "free_energies": "A free energy adds to each method's energy the zero-point and thermal terms of a rigid rotor and harmonic oscillator, with Grimme's free-rotor entropy for soft modes, at 1 mol/L. Each state is the lowest arrangement that was found for it, with no symmetry number or entropy of conformers, so values are for one bond. Changes of conformer and of hydrogen bonds, the moves of protons away from an intermediate's centre or within the reactants' and products' complexes, and a metal's uptake of water are all taken to be fast.", "barriers_and_rates": "The barrier is the largest rise in free energy along the path, from the separate reactants, their complex, or any intermediate that is reached before that rise's top. B3LYP-D4, with estimated thermal terms, judges which minima off the path are so reached. But where such a minimum seemed deep enough to raise the barrier, and its way in lay within about 30 kJ/mol of that top, ωB97M-V at 25 °C settles it for all methods. Every method's barrier is along the path that is lowest by ωB97M-V, which needn't be its own lowest. Rates are Eyring's, with no tunnelling or recrossing. The continuum is that of pure water at 25 °C at every temperature, which is a rough stand-in for a hot or concentrated bath, and its own entropy is counted in the energy. Bringing molecules together costs a gas's entropy here, so a barrier from the separate reactants probably grows too fast with temperature, by roughly 15 kJ/mol in 100 K, and these rates give no reliable activation energy."}, "known_errors": "These calculations missed their check against measurements, in every method. On 31 measured rates of molecules in water, ωB97M-V's barriers are 13 kJ/mol (17%) off on average, which is over a hundredfold in rate. It orders 49 of 53 clearly different pairs of molecules' rates rightly, but its differences are about as far off as the measured ones are large. Against 19 etch rates of Si, Ge and their compounds, each taken as one site's barrier, it's 27 kJ/mol (30%) off, and orders only 16 of 21 clear pairs rightly, so it doesn't predict selectivities. Its 22 activation energies are 30 kJ/mol (51%) too low on average. No molecule tested an oxidation, fluoride's attack on Si, or any bond of Si or Ge but Si–O, and nothing tested HfO₂, ZrO₂, a low-k film or any III–V compound but AlN. In our own tests, three new searches in place of the one, with an earlier and less thorough way of following them up, moved 102 barriers by 4 kJ/mol (6%) on average, 13 of them by over 10, and by at most 26. Converging and vibrating the structures again in a triple-zeta basis on every atom moved 21 smaller cases' barriers by 1.2 kJ/mol (1.4%) on average, and by at most 4. The forces leave out the grid's response. Adding it, on a finer grid, moved 34 structures' free energies by 0.3 kJ/mol on average (0.4% of a typical barrier), and by at most 3.", "separate_reactants": {"about": "The zero of every level is the cluster alone at 1 mol/L, and the etchant together with its waters at 1 mol/L, each in the continuum. That leaves out the coming together of Cl⁻ and H₃O⁺ from a dilute bath, whose free energy is +22 kJ/mol by ωB97M-V at 1 mol/L, from three waters round each.", "cluster": {"centre": "Ge2", "centre's_charge": 0.84, "centre's_neighbours": [{"atoms": "Ge2–O1", "group": "OH, which leaves", "length_ang": 1.828, "bond_order": 0.74, "charge": -0.9, "hydrogen_bonds_accepted": 0}, {"atoms": "Ge2–H4", "group": "H", "length_ang": 1.539, "bond_order": 0.93, "charge": -0.12, "angle_from_the_leaving_atom": 108}, {"atoms": "Ge2–H5", "group": "H", "length_ang": 1.533, "bond_order": 0.95, "charge": -0.1, "angle_from_the_leaving_atom": 103}, {"atoms": "Ge2–H6", "group": "H", "length_ang": 1.539, "bond_order": 0.93, "charge": -0.12, "angle_from_the_leaving_atom": 108}], "highest_filled_eV": -10.679, "lowest_empty_eV": 1.198}, "etchant_with_its_waters": {"molecules": "Cl⁻ + H₃O⁺ + 2 H₂O", "highest_filled_eV": -9.665}}, "mechanism": "associative: the centre takes a new group, and the bond breaks afterwards", "lowest_path_found": [{"point": "the reactants' complex", "molecules": "GeH₅O⁺ + Cl⁻ + 3 H₂O", "free_energy_at_25_C_kJ_per_mol": {"ωB97M-V": 8.0, "PBE0-D3(BJ)": 6.8, "r²SCAN-D4": 10.0, "LC-ωPBE-D3(BJ)": 8.8, "CCSD(T)": 8.0, "ωB97M-V in C-PCM": 6.1}, "energy_without_thermal_terms_by_ωB97M-V_kJ_per_mol": -34.0, "centre": "Ge1", "centre's_charge": 0.84, "centre's_neighbours": [{"atoms": "Ge1–O2", "group": "OH₂, which leaves", "length_ang": 1.89, "bond_order": 0.61, "charge": -0.7, "hydrogen_bonds_accepted": 0}, {"atoms": "Ge1–H7", "group": "H", "length_ang": 1.527, "bond_order": 0.96, "charge": -0.07, "angle_from_the_leaving_atom": 102}, {"atoms": "Ge1–H8", "group": "H", "length_ang": 1.527, "bond_order": 0.96, "charge": -0.07, "angle_from_the_leaving_atom": 102}, {"atoms": "Ge1–H9", "group": "H", "length_ang": 1.53, "bond_order": 0.95, "charge": -0.09, "angle_from_the_leaving_atom": 105}]}, {"point": "saddle 1", "what": "Between the two ends of its descents, Ge1–Cl3 forms, H13 moves from O4 to O2 and H14 moves from O5 to O4.", "unstable_mode_per_cm": "515i", "that_mode_mostly_changes": ["O4–H14", "O5–H14"], "free_energy_at_25_C_kJ_per_mol": {"ωB97M-V": 26.4, "PBE0-D3(BJ)": 25.8, "r²SCAN-D4": 24.8, "LC-ωPBE-D3(BJ)": 26.4, "CCSD(T)": 32.1, "ωB97M-V in C-PCM": 22.7}, "energy_without_thermal_terms_by_ωB97M-V_kJ_per_mol": -14.4, "centre": "Ge1", "centre's_charge": 0.77, "centre's_neighbours": [{"atoms": "Ge1–O2", "group": "OH, which leaves", "length_ang": 1.879, "bond_order": 0.63, "charge": -0.85, "hydrogen_bonds_accepted": 1}, {"atoms": "Ge1–Cl3", "group": "Cl", "length_ang": 3.142, "bond_order": 0.14, "charge": -0.81, "hydrogen_bonds_accepted": 1, "angle_from_the_leaving_atom": 171}, {"atoms": "Ge1–H7", "group": "H", "length_ang": 1.524, "bond_order": 0.95, "charge": -0.1, "angle_from_the_leaving_atom": 98}, {"atoms": "Ge1–H8", "group": "H", "length_ang": 1.532, "bond_order": 0.95, "charge": -0.09, "angle_from_the_leaving_atom": 105}, {"atoms": "Ge1–H9", "group": "H", "length_ang": 1.529, "bond_order": 0.94, "charge": -0.11, "angle_from_the_leaving_atom": 103}], "other_changing_bonds": [{"atoms": "O2–H13", "length_ang": 1.566, "bond_order": 0.17}, {"atoms": "O4–H13", "length_ang": 1.022, "bond_order": 0.66}, {"atoms": "O4–H14", "length_ang": 1.24, "bond_order": 0.39}, {"atoms": "O5–H14", "length_ang": 1.18, "bond_order": 0.45}]}, {"point": "intermediate 1", "what": "an adduct", "molecules": "GeH₅OCl + 3 H₂O", "free_energy_at_25_C_kJ_per_mol": {"ωB97M-V": -4.2, "PBE0-D3(BJ)": 0.0, "r²SCAN-D4": 4.5, "LC-ωPBE-D3(BJ)": 0.3, "CCSD(T)": -5.4, "ωB97M-V in C-PCM": -10.3}, "energy_without_thermal_terms_by_ωB97M-V_kJ_per_mol": -48.2, "centre": "Ge1", "centre's_charge": 0.66, "centre's_neighbours": [{"atoms": "Ge1–O2", "group": "OH₂, which leaves", "length_ang": 2.321, "bond_order": 0.24, "charge": -0.74, "hydrogen_bonds_accepted": 0}, {"atoms": "Ge1–Cl3", "group": "Cl", "length_ang": 2.381, "bond_order": 0.59, "charge": -0.52, "hydrogen_bonds_accepted": 1, "angle_from_the_leaving_atom": 177}, {"atoms": "Ge1–H7", "group": "H", "length_ang": 1.525, "bond_order": 0.95, "charge": -0.08, "angle_from_the_leaving_atom": 85}, {"atoms": "Ge1–H8", "group": "H", "length_ang": 1.524, "bond_order": 0.95, "charge": -0.08, "angle_from_the_leaving_atom": 82}, {"atoms": "Ge1–H9", "group": "H", "length_ang": 1.524, "bond_order": 0.94, "charge": -0.09, "angle_from_the_leaving_atom": 86}]}, {"point": "held point 1", "what": "No lower saddle was found for this part, in which Ge1–O2 breaks. In its place this is the structure relaxed with Ge1–O2 held apart, from which DFT falls to the bonded side when it's let go.", "force_left_on_that_bond_eV_per_ang": 0.06, "free_energy_at_25_C_kJ_per_mol": {"ωB97M-V": -1.0, "PBE0-D3(BJ)": 3.1, "r²SCAN-D4": 10.8, "LC-ωPBE-D3(BJ)": -0.2, "CCSD(T)": -7.0, "ωB97M-V in C-PCM": 2.4}, "energy_without_thermal_terms_by_ωB97M-V_kJ_per_mol": -36.8, "centre": "Ge1", "centre's_charge": 0.64, "centre's_neighbours": [{"atoms": "Ge1–O2", "group": "OH₂, which leaves", "length_ang": 3.458, "bond_order": 0, "charge": -0.84, "hydrogen_bonds_accepted": 0}, {"atoms": "Ge1–Cl3", "group": "Cl", "length_ang": 2.241, "bond_order": 0.8, "charge": -0.4, "hydrogen_bonds_accepted": 1, "angle_from_the_leaving_atom": 171}, {"atoms": "Ge1–H7", "group": "H", "length_ang": 1.527, "bond_order": 0.95, "charge": -0.08, "angle_from_the_leaving_atom": 73}, {"atoms": "Ge1–H8", "group": "H", "length_ang": 1.53, "bond_order": 0.95, "charge": -0.07, "angle_from_the_leaving_atom": 84}, {"atoms": "Ge1–H9", "group": "H", "length_ang": 1.529, "bond_order": 0.95, "charge": -0.08, "angle_from_the_leaving_atom": 71}]}, {"point": "the products' complex", "molecules": "GeH₃Cl + 4 H₂O", "free_energy_at_25_C_kJ_per_mol": {"ωB97M-V": -6.3, "PBE0-D3(BJ)": -1.7, "r²SCAN-D4": 3.0, "LC-ωPBE-D3(BJ)": -2.1, "CCSD(T)": -9.5, "ωB97M-V in C-PCM": -13.6}, "energy_without_thermal_terms_by_ωB97M-V_kJ_per_mol": -48.4, "centre": "Ge1", "centre's_charge": 0.65, "centre's_neighbours": [{"atoms": "Ge1–O2", "group": "OH₂, which leaves", "length_ang": 2.549, "bond_order": 0.14, "charge": -0.73, "hydrogen_bonds_accepted": 1}, {"atoms": "Ge1–Cl3", "group": "Cl", "length_ang": 2.293, "bond_order": 0.71, "charge": -0.49, "hydrogen_bonds_accepted": 0}, {"atoms": "Ge1–H7", "group": "H", "length_ang": 1.527, "bond_order": 0.95, "charge": -0.08}, {"atoms": "Ge1–H8", "group": "H", "length_ang": 1.526, "bond_order": 0.94, "charge": -0.09}, {"atoms": "Ge1–H9", "group": "H", "length_ang": 1.526, "bond_order": 0.95, "charge": -0.09}]}], "barrier": {"at_25_C_kJ_per_mol": {"ωB97M-V": 26.4, "PBE0-D3(BJ)": 25.8, "r²SCAN-D4": 24.8, "LC-ωPBE-D3(BJ)": 26.4, "CCSD(T)": 32.1, "ωB97M-V in C-PCM": 22.7}, "range_over_the_methods_kJ_per_mol": 9.4, "that_range_as_percent_of_ωB97M-V's_barrier": 36, "by_ωB97M-V_it_runs": "from the separate reactants to saddle 1", "its_parts_by_ωB97M-V_kJ_per_mol": {"energy_in_a_vacuum": -10.9, "the_continuum": -3.5, "zero_point_energy": -1.6, "thermal_enthalpy": 2.1, "minus_T_times_entropy": 40.3}, "the_same_rise_by_the_structures'_B3LYP-D4_kJ_per_mol": 24.9}, "rates": [{"celsius": 25, "barrier_by_ωB97M-V_kJ_per_mol": 26.4, "log10_of_the_rate_per_second_with_1_mol_per_L_of_etchant_with_its_parts_together": {"ωB97M-V": 8.2, "PBE0-D3(BJ)": 8.3, "r²SCAN-D4": 8.4, "LC-ωPBE-D3(BJ)": 8.2, "CCSD(T)": 7.2, "ωB97M-V in C-PCM": 8.8}}, {"celsius": 80, "barrier_by_ωB97M-V_kJ_per_mol": 34.5, "log10_of_the_rate_per_second_with_1_mol_per_L_of_etchant_with_its_parts_together": {"ωB97M-V": 7.8, "PBE0-D3(BJ)": 7.8, "r²SCAN-D4": 8.0, "LC-ωPBE-D3(BJ)": 7.7, "CCSD(T)": 6.9, "ωB97M-V in C-PCM": 8.3}}], "another_path": {"mechanism": "direct: no adduct of the new group was found to lie on the path", "points": ["the reactants' complex", {"point": "saddle 2", "what": "Between the two ends of its descents, Ge1–Cl3 forms, Ge1–O2 breaks, H12 moves from O4 to O2 and H17 moves from O6 to O4.", "unstable_mode_per_cm": "488i", "that_mode_mostly_changes": ["O4–H17", "O6–H17"], "free_energy_at_25_C_kJ_per_mol": {"ωB97M-V": 42.2, "PBE0-D3(BJ)": 40.4, "r²SCAN-D4": 39.1, "LC-ωPBE-D3(BJ)": 44.0, "CCSD(T)": 48.2, "ωB97M-V in C-PCM": 33.3}, "energy_without_thermal_terms_by_ωB97M-V_kJ_per_mol": -0.5, "centre": "Ge1", "centre's_charge": 0.75, "centre's_neighbours": [{"atoms": "Ge1–O2", "group": "OH, which leaves", "length_ang": 1.928, "bond_order": 0.55, "charge": -0.81, "hydrogen_bonds_accepted": 2}, {"atoms": "Ge1–Cl3", "group": "Cl", "length_ang": 2.851, "bond_order": 0.26, "charge": -0.82, "hydrogen_bonds_accepted": 0, "angle_from_the_leaving_atom": 177}, {"atoms": "Ge1–H7", "group": "H", "length_ang": 1.525, "bond_order": 0.95, "charge": -0.1, "angle_from_the_leaving_atom": 95}, {"atoms": "Ge1–H8", "group": "H", "length_ang": 1.528, "bond_order": 0.94, "charge": -0.1, "angle_from_the_leaving_atom": 99}, {"atoms": "Ge1–H9", "group": "H", "length_ang": 1.528, "bond_order": 0.94, "charge": -0.1, "angle_from_the_leaving_atom": 100}], "other_changing_bonds": [{"atoms": "O2–H12", "length_ang": 1.568, "bond_order": 0.17}, {"atoms": "O4–H12", "length_ang": 1.023, "bond_order": 0.67}, {"atoms": "O4–H17", "length_ang": 1.256, "bond_order": 0.38}, {"atoms": "O6–H17", "length_ang": 1.168, "bond_order": 0.46}]}, "the products' complex"], "barrier_at_25_C_kJ_per_mol": {"ωB97M-V": 42.2, "PBE0-D3(BJ)": 40.4, "r²SCAN-D4": 39.1, "LC-ωPBE-D3(BJ)": 44.0, "CCSD(T)": 48.2, "ωB97M-V in C-PCM": 33.3}}, "other_minima": [{"point": "intermediate 2", "what": "an adduct", "molecules": "GeH₇O₂⁺ + Cl⁻ + 2 H₂O", "free_energy_at_25_C_kJ_per_mol": {"ωB97M-V": 10.0, "PBE0-D3(BJ)": 16.2, "r²SCAN-D4": 17.3, "LC-ωPBE-D3(BJ)": 15.8, "CCSD(T)": 14.2, "ωB97M-V in C-PCM": 3.2}, "energy_without_thermal_terms_by_ωB97M-V_kJ_per_mol": -41.6, "centre": "Ge1", "centre's_charge": 0.79, "centre's_neighbours": [{"atoms": "Ge1–O2", "group": "OH₂, which leaves", "length_ang": 2.138, "bond_order": 0.35, "charge": -0.71, "hydrogen_bonds_accepted": 0}, {"atoms": "Ge1–O4", "group": "OH₂", "length_ang": 2.139, "bond_order": 0.35, "charge": -0.71, "hydrogen_bonds_accepted": 0, "angle_from_the_leaving_atom": 178}, {"atoms": "Ge1–H7", "group": "H", "length_ang": 1.522, "bond_order": 0.95, "charge": -0.09, "angle_from_the_leaving_atom": 88}, {"atoms": "Ge1–H8", "group": "H", "length_ang": 1.524, "bond_order": 0.95, "charge": -0.08, "angle_from_the_leaving_atom": 91}, {"atoms": "Ge1–H9", "group": "H", "length_ang": 1.522, "bond_order": 0.95, "charge": -0.09, "angle_from_the_leaving_atom": 91}]}], "net_reaction": {"about": "That bond's reaction with the neutral reagent, between separate molecules in the continuum with no explicit water, each at 1 mol/L but for water, which is pure. Against eight measured equilibria, ωB97M-V's net reactions are 28 kJ/mol (109%) too favourable for the four in which HF replaces a borate's OH, and 6 (47%) off on average for the rest.", "smiles": "Cl + [OH][GeH3] >> O + [Cl][GeH3]", "free_energy_at_25_C_kJ_per_mol": {"ωB97M-V": -49.6, "PBE0-D3(BJ)": -53.8, "r²SCAN-D4": -48.7, "LC-ωPBE-D3(BJ)": -48.2, "CCSD(T)": -50.0, "ωB97M-V in C-PCM": -43.8}, "energy_without_thermal_terms_by_ωB97M-V_kJ_per_mol": -64.1}, "other_saddles_or_held_points": {"about": "These are the structures' own B3LYP-D4 energies, with no thermal terms, above the reactants' complex. None is on the paths above.", "list": [{"between": ["the reactants' complex", "intermediate 2"], "is_a_saddle": false, "energy_kJ_per_mol": 18.5, "changing_bonds_ang": ["Ge–O 3.46"]}, {"between": ["the products' complex", "a side reaction's product"], "is_a_saddle": false, "energy_kJ_per_mol": 29.9, "changing_bonds_ang": ["Ge–Cl 3.81"]}, {"between": ["the products' complex", "an adduct"], "is_a_saddle": true, "energy_kJ_per_mol": 33.6, "changing_bonds_ang": ["Ge–O 1.93", "O–H 1.57", "O–H 1.17", "O–H 1.26", "O–H 1.02"]}, {"between": ["the reactants' complex", "an adduct"], "is_a_saddle": false, "energy_kJ_per_mol": 44.9, "changing_bonds_ang": ["Ge–Cl 4.22"]}]}, "starts_in_the_search": 10435, "series": ["Ge–OH, with H or SiH₃ on the centre, in which what changes is the number of SiH₃ groups on the centre", "Ge–OH, with H or GeH₃ on the centre, in which what changes is the number of GeH₃ groups on the centre", "GeH₃–OH with each etchant"], "structures_ang": {"the separate cluster": ["O -0.482 -0.169 1.288", "Ge -0.008 0.137 -0.451", "H 0.224 -0.626 1.773", "H 1.264 1.003 -0.460", "H -1.227 0.875 -1.015", "H 0.228 -1.221 -1.135"], "the reactants' complex": ["Ge 0.043 1.045 -2.238", "O -0.980 -0.047 -1.084", "Cl 0.776 1.469 2.672", "O -1.788 1.092 1.043", "O 1.661 -1.377 1.790", "O 0.217 -2.144 -0.337", "H -0.906 2.213 -2.495", "H 0.278 0.119 -3.430", "H 1.303 1.404 -1.449", "H -0.512 -0.927 -0.781", "H -0.976 1.264 1.595", "H -2.171 1.966 0.867", "H -1.323 0.432 -0.232", "H 2.607 -1.323 1.582", "H 1.408 -0.460 2.069", "H 0.756 -1.891 0.464", "H -0.393 -2.837 -0.037"], "saddle 1": ["Ge 1.427 0.532 -0.918", "O 1.934 -1.273 -0.782", "Cl 0.104 3.379 -1.044", "O -0.076 -2.372 0.413", "O -1.273 -0.573 1.501", "O -2.030 1.415 0.027", "H 0.111 0.326 -1.659", "H 2.546 1.199 -1.724", "H 1.336 0.981 0.541", "H 2.764 -1.388 -0.292", "H -1.349 2.066 -0.294", "H -0.636 -2.793 -0.261", "H 0.746 -2.005 -0.070", "H -0.691 -1.431 0.937", "H -0.709 -0.230 2.214", "H -1.517 0.220 0.905", "H -2.686 1.946 0.505"], "held point 1": ["Ge 1.221 1.112 -0.928", "O 2.372 -2.131 -0.588", "Cl 0.247 3.131 -0.910", "O -0.287 -2.424 0.151", "O -1.093 -0.283 1.674", "O -2.519 1.496 0.106", "H 0.146 0.194 -1.508", "H 2.446 1.295 -1.827", "H 1.557 0.850 0.540", "H 2.811 -1.694 0.157", "H -1.869 2.140 -0.227", "H -0.823 -2.415 -0.657", "H 1.428 -2.210 -0.307", "H -0.601 -1.643 0.672", "H -0.277 0.187 1.907", "H -1.606 0.364 1.133", "H -3.152 2.029 0.613"], "the products' complex": ["Ge -0.738 -2.113 0.946", "O 0.362 -0.874 -0.992", "Cl -1.782 -3.161 2.698", "O 2.201 0.726 0.174", "O -1.482 1.167 -1.158", "O 0.219 2.596 0.477", "H 0.581 -2.880 0.923", "H -0.699 -0.682 1.475", "H -1.732 -2.412 -0.174", "H -0.454 2.166 -0.107", "H 0.704 -1.428 -1.710", "H 1.136 -0.358 -0.639", "H 2.903 1.066 -0.401", "H -2.278 0.869 -0.692", "H -0.897 0.374 -1.193", "H 0.383 3.465 0.079", "H 1.571 1.481 0.292"], "saddle 2": ["Ge -0.421 -2.145 0.567", "O 0.274 -0.853 -0.683", "Cl -1.481 -3.946 2.507", "O 1.825 0.932 0.352", "O -1.449 1.196 -1.060", "O 0.240 2.743 0.109", "H -0.737 -1.123 1.654", "H -1.575 -2.702 -0.264", "H 0.815 -3.028 0.737", "H -0.099 3.024 0.976", "H 0.609 -1.266 -1.494", "H 1.299 0.170 -0.080", "H 2.617 1.074 -0.192", "H -0.867 0.388 -1.026", "H -1.590 1.381 -2.001", "H -0.513 2.234 -0.364", "H 1.054 1.919 0.261"]}, "run_times": ["search by a learned potential (OrbMol-v2) plus a model of solvation, 2 runs (11 to 17 atoms): 124 to 889 s each on 16 vCPUs (AMD EPYC, Intel Xeon).", "convergence of saddles, with the descents to their ends, by B3LYP-D4 in C-PCM water, in PySCF, 13 runs (17 atoms): 38 to 975 s each on 4 vCPUs (AMD EPYC, Intel Xeon).", "relaxation of the lowest candidates by B3LYP-D4 in C-PCM water, in PySCF, 9 runs (2 to 17 atoms): 16 to 324 s each on 4 vCPUs (AMD EPYC).", "vibrations by B3LYP-D4 in C-PCM water, in PySCF, 7 runs (17 atoms): 163 to 213 s each on 16 vCPUs (AMD EPYC, Intel Xeon).", "def2-TZVPD single points in PySCF, in four functionals in SMD water, and in ωB97M-V also in C-PCM and a vacuum, 16 runs (2 to 17 atoms): 9 to 310 s each on 4 vCPUs (AMD EPYC, Intel Xeon).", "search by a learned potential (OrbMol-v2) plus a model of solvation, 4 runs (2 to 6 atoms): 9 to 18 s each on 4 vCPUs (AMD EPYC).", "vibrations by B3LYP-D4 in C-PCM water, in PySCF, 5 runs (2 to 11 atoms): 7 to 170 s each on 4 vCPUs (AMD EPYC)."]}